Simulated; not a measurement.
{"formula": "Ca3Cu2Ni(PO4)4", "space_group": "P2_1", "property": "magnetic ground state among collinear orders", "method": {"name": "r²SCAN+U (U = 2.4 eV on Ni)", "program": "dft", "known_error": "On oxides and halides with a U in our tests, it told rightly whether a magnet has a net moment or is an antiferromagnet in 158 of 184, missed measured ordered moments by 0.3 μB on average, and gave an order to 10 of 11 that really have none. Its competing phases and elements may have used any of our builds. Put on one zero, their energies agreed within 0.13 meV per atom in nine of ten, but about one magnetic run in fifty ended in another state."}, "notes": ["The moments are spins alone, and a site's is that within a sphere whose radius is about 0.4 of its atom's shortest bond.", "A label such as Cu1 counts that element's sites, in the structure's order."], "caution": "Some of these results are doubtful; see the notes after them.", "values": {"magnetic_order": "ferrimagnetic", "kind_of_order_is_decided_in_this_method": false, "net_moment_μB_per_formula_unit": 2.0, "magnetisation_T": 0.073, "site_moments_μB": {"Cu1": 0.69, "Cu2": -0.68, "Ni": 1.7, "O2": 0.04, "O3": 0.05, "O5": -0.04, "O6": 0.07, "O7": -0.03, "O11": 0.03, "O12": -0.07, "O13": 0.04, "O14": 0.04}, "list_of_orders": [{"order": "spins opposed in all of the Cu2–Ni pairs at 3.29 Å, all of the Ni–Ni pairs at 4.80 Å, none of the Cu1–Cu1 pairs at 4.82 Å and none of the Cu1–Ni pairs at 6.57 Å", "energy_meV_per_magnetic_atom": -4.1}, {"order": "spins opposed in all of the Cu2–Ni pairs at 3.29 Å, none of the Ni–Ni pairs at 4.80 Å, none of the Cu1–Cu1 pairs at 4.82 Å and all of the Cu1–Ni pairs at 6.57 Å", "energy_meV_per_magnetic_atom": -4.1}, {"order": "the ground state's order (spins opposed in all of the Cu2–Ni pairs at 3.29 Å, none of the Ni–Ni pairs at 4.80 Å, none of the Cu1–Cu1 pairs at 4.82 Å and none of the Cu1–Ni pairs at 6.57 Å)", "energy_meV_per_magnetic_atom": -4.0}, {"order": "Cu opposed to Ni (spins opposed in all of the Cu2–Ni pairs at 3.29 Å, none of the Ni–Ni pairs at 4.80 Å, none of the Cu1–Cu1 pairs at 4.82 Å and all of the Cu1–Ni pairs at 6.57 Å)", "energy_meV_per_magnetic_atom": -0.2}, {"order": "parallel spins", "energy_meV_per_magnetic_atom": 0}]}, "structure": {"cell": {"a": 8.838, "b": 4.894, "c": 14.774, "beta": 94.4}, "sites": [["Ca", "2a", 0.2163, 0, 0.0169], ["Ca", "2a", 0.2536, 0.9761, 0.7496], ["Ca", "2a", 0.2887, 0.934, 0.486], ["Cu", "2a", 0.0721, 0.4439, 0.3696], ["Cu", "2a", 0.2522, 0.964, 0.2518], ["Ni", "2a", 0.4178, 0.512, 0.1273], ["P", "2a", 0.0943, 0.4484, 0.1563], ["P", "2a", 0.1279, 0.4633, 0.5892], ["P", "2a", 0.3728, 0.5055, 0.9063], ["P", "2a", 0.405, 0.4816, 0.3451], ["O", "2a", -0.0019, 0.3746, 0.0712], ["O", "2a", 0.0057, 0.4188, 0.241], ["O", "2a", 0.0372, 0.0502, 0.3967], ["O", "2a", 0.1437, 0.1546, 0.6091], ["O", "2a", 0.1672, 0.7366, 0.1494], ["O", "2a", 0.1619, 0.509, 0.4882], ["O", "2a", 0.237, 0.2541, 0.1649], ["O", "2a", 0.2457, 0.635, 0.6427], ["O", "2a", 0.2629, 0.3721, 0.8367], ["O", "2a", 0.2568, 0.6636, 0.3342], ["O", "2a", 0.3172, 0.451, 0.0023], ["O", "2a", 0.3504, 0.1815, 0.351], ["O", "2a", 0.3768, 0.8233, 0.8939], ["O", "2a", 0.463, 0.8998, 0.0973], ["O", "2a", 0.4902, 0.5308, 0.2602], ["O", "2a", 0.493, 0.5699, 0.4318]], "relaxed_in": "r²SCAN+U (U = 2.4 eV on Ni)", "starting_structure": "a calculated one from the Materials Project"}, "ground_state": {"method": "r²SCAN+U", "program": "dft", "energy_above_hull_meV_per_atom": 0}, "notes_on_the_results": {"notes": ["By their coarse meshes of k-points, the list's energies can be several meV off.", "The magnetic order is undecided, since the lowest states are too close to rank with confidence. One of them has opposed spins and no net moment, and the values are for another. Spins are opposed in all of the Cu2–Ni pairs at 3.29 Å and in all of the Cu1–Cu2 pairs at 3.39 Å.", "This is the lowest state found from 47 collinear starts. The list's distances and energies, per Cu or Ni atom, are from rougher runs with fewer k-points, on the structure relaxed from parallel spins. With the full k-points, and relaxed only where that promised a gain, this state lies 4.1 meV per Cu or Ni atom below parallel spins. Relaxing this order promised next to no gain, so its structure is the one to which the parallel start relaxed. The list leaves out further states, from −4.0 up.", "The crystal has moments on Cu, which has no U, and in our tests on such compounds the gap in r²SCAN+U was typically a third of HSE06's."]}}